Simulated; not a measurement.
{"formula": "BaIr2Zn3", "space_group": "Cmcm", "property": "electric field gradients and quadrupole couplings", "method": {"name": "r²SCAN", "program": "dft", "known_error": "These runs use's own PAW data, which differ from the ground state's."}, "notes": ["The gradients are for atoms at rest. Vzz is the tensor's principal value of largest size. A coupling is the size of eQVzz/h, for the isotope's tabulated quadrupole moment Q (Stone, IAEA, INDC(NDS)-0833, 2021). A site's number counts its element's sites in the structure's order.", "Spin–orbit coupling is left out, which can move the gradients at and beside Ir. In our tests it moved some heavy elements' by next to nothing, and Bi's in Bi₂Se₃ by over half."], "caution": "Some of these results are doubtful; see the notes after them.", "structure": {"cell": {"a": 10.268, "b": 8.053, "c": 5.639}, "sites": [["Ba", "4c", 0, 0.159, 0.25], ["Ir", "8e", 0.2978, 0, 0], ["Zn", "4c", 0, 0.5598, 0.25], ["Zn", "8g", 0.2033, 0.7676, 0.25]], "relaxed_in": "r²SCAN", "starting_structure": "a calculated one from the Alexandria database"}, "values": {"sites": {"Ba": {"Vzz_1e21_V_per_m2": -16.4, "asymmetry": 0.5, "isotope": "137Ba", "quadrupole_coupling_size_MHz": 93.6, "highest_NQR_line_MHz": 48.7}, "Ir": {"Vzz_1e21_V_per_m2": -37.7, "asymmetry": 0.33, "Vzz_axis": "along c (towards a neighbouring Ir)", "isotope": "191Ir", "quadrupole_coupling_size_MHz": 743, "highest_NQR_line_MHz": 378}, "Zn1": {"Vzz_1e21_V_per_m2": -10.3, "asymmetry": 0.76, "isotope": "67Zn", "quadrupole_coupling_size_MHz": 30.2, "highest_NQR_line_MHz": 8.33}, "Zn2": {"Vzz_1e21_V_per_m2": -10.3, "asymmetry": 1.0, "isotope": "67Zn", "quadrupole_coupling_size_MHz": 30.3, "highest_NQR_line_MHz": 8.02}}}, "ground_state": {"method": "r²SCAN", "program": "dft", "energy_above_hull_meV_per_atom": 8, "magnetic_order": "none"}, "notes_on_the_results": {"notes": ["By Löwdin's projections in the DFT code, Ir's d orbitals hold 8.45 electrons, and dxy + dx²−y² − (dxz + dyz)/2 − dz² is +0.18, with z along the axis of Vzz. These counts move charge from anions to cations, so they compare only between sites with like neighbours, and to about 0.03 electron. A positive imbalance makes Vzz more positive, but uneven p orbitals, which aren't counted, often outweigh it.", "The gradient at Ir is less sure than the known error says.", "At Ba, Zn1 and Zn2, a coarser mesh of k-points may change the gradient by up to a quarter, or by 0.04 × 10²¹ V/m² where it is small.", "Where the asymmetry is near 1, Vzz's sign and axis say little."]}, "run_times": {"this_property": ["r²SCAN single point with electric field gradients (12 atoms, 768 k-points): 1.9 min on 4 vCPUs (Intel Xeon).", "r²SCAN single point with electric field gradients on a coarser k-mesh as a check (12 atoms, 360 k-points): 32 s on 4 vCPUs (Intel Xeon).", "r²SCAN single point (12 atoms, 360 k-points): 52 s on 4 vCPUs (AMD EPYC).", "Together these used 13 vCPU-minutes."]}}